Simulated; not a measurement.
{"formula": "YPd5Ge", "space_group": "P4/mmm", "property": "optical response and colour of a metal", "method": {"name": "r²SCAN", "program": "dft", "known_error": "In our tests on 21 metals, its reflectance near 633 nm missed the measured one by 4 percentage points in the median, but by 19 to 28 in copper, TiN and AuAl₂, and in an earlier test by 38 in VN."}, "notes": ["The spectrum is that of independent particles, without local fields or spin–orbit coupling. The free electrons' damping isn't calculated, but taken as 0.1 eV. The transitions between bands are smeared by 0.1 eV, and their lifetimes, which would smooth peaks and dips, are left out.", "A reflectance is a flat surface's at normal incidence, and the colour is that of its mirror reflection in daylight. They and ε are means over polarisations. The film is free-standing and has that mean ε, and the sunlight is AM1.5G. The sphere is far smaller than the wavelength, and a value for a range is a mean over photon energy.", "The lowest plasmon is taken as the first energy at which ε₁ rises through zero with an ε₂ under 2, or under 5 if that zero is sharp. The strongest peak of energy loss can lie far higher. Over 8 eV ε₁ often grazes zero, so the plasmon can be many eV wide, and another zero could have counted. Its energy hasn't been tested against measurement."], "values": {"unscreened_plasma_energy_of_free_electrons_eV": 3.88, "least_unscreened_plasma_energy_over_polarisations_eV": 3.59, "polarisation_of_plasmon_and_onset": "across c", "lowest_plasmon_eV": 8.67, "interband_onset_eV": 0.45, "reflectance_percent": {"450 nm": 57, "550 nm": 58, "633 nm": 55, "650 nm": 55}, "permittivity_at_633_nm": {"ε1": 6.8, "ε2": 27}, "interband_ε2": {"0.5 eV": 1.5, "0.75 eV": 8.1, "1 eV": 16, "1.25 eV": 28, "1.5 eV": 28, "2 eV": 27, "3 eV": 13, "5 eV": 8.4}, "colour_CIELAB": {"L*": 80, "a*": -2, "b*": 0, "C*": 2}, "sunlight_absorbed_by_an_opaque_piece_percent": 46, "daylight_through_a_10_nm_film_percent": 17, "width_of_hyperbolic_range_eV": 0.0, "absorption_of_a_small_sphere_in_water_um2_per_um3": {"400 to 700 nm": 14, "700 to 1350 nm": 3.5}, "mean_interband_ε2_from_800_to_2500_nm": 17}, "structure": {"cell": {"a": 4.05, "c": 7.16}, "sites": [["Y", "1a", 0, 0, 0], ["Pd", "1c", 0.5, 0.5, 0], ["Pd", "4i", 0, 0.5, 0.2944], ["Ge", "1d", 0.5, 0.5, 0.5]], "relaxed_in": "r²SCAN", "starting_structure": "a calculated one from the Alexandria database"}, "ground_state": {"method": "r²SCAN", "program": "dft", "energy_above_hull_meV_per_atom": 0, "magnetic_order": "none"}, "notes_on_the_results": {"notes": ["The free electrons' plasma energy is 3.88 eV (4.0 across c and 3.6 along c). The plasmon is given for light polarised across c, where the crystal conducts best. That polarisation's ε₁ first rises through zero at 0.66 eV, but with an ε₂ of 14 that is too damped to count as a plasmon. The lowest zero that is sharp, or has little loss, is the plasmon at 8.67 eV.", "Up to 8 eV, the mean ε₂ of the transitions between bands has a local peak of 30 at 1.4 eV. For light polarised across c, the ε₂ of the transitions between bands first reaches 1 at 0.45 eV. A clear window, in which it stays under 1 just above the plasmon, is looked for only where the plasmon lies under 5 eV.", "At 633 nm, depending on the polarisation, it reflects 57% across c and 52% along c, a contrast of 5 points.", "The absorption of a small sphere of it in water has no strong, clear peak between 0.5 and 5 eV, but rises to 58 μm² per μm³ by 5 eV. The sphere's plasmon needs ε₁ near −3.5 and a small ε₂.", "From 3.54 eV to 4.58 eV, ε₁ is negative for one polarisation and positive for another, and that is the widest of several such stretches. But to count as hyperbolic it has to be larger in size than ε₂ in both, and no such range is 0.05 eV wide. Within that stretch it comes nearest at 4.16 eV, where ε is 1.5 + 9.4i across c and −3.8 + 9.6i along c."]}, "run_times": {"this_property": ["r²SCAN single point with independent-particle optics (7 atoms, 486 k-points, 124 bands, k·p interpolation between the k-points): 95 s on 4 vCPUs (AMD EPYC)."]}}